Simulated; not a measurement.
{"formula": "Na(H3PO4)(HSO4)", "space_group": "P2_1", "property": "large polarons", "method": {"name": "r²SCAN+rVV10, by Fröhlich's model and Feynman's solution of it, from the band masses, the Born charges and the vibrations at Γ, with the response to a field in r²SCAN", "program": "dft", "known_error": "In our tests on six simple semiconductors and halides, the electrons' coupling lay within 20% of the value that follows from measurements in five (listed by Devreese, arXiv:cond-mat/0004497) and was half of it in CuCl (whose measured phonon we took from memory), and holes, edges of d or f bands and compounds of Pb, Bi or Po weren't tested."}, "notes": ["Masses are in electron masses, at the polar phonons' energy from each band edge, and α is the Fröhlich coupling. The model leaves out short-range forces, which can trap a carrier whatever its α.", "Here k is in the reciprocal vectors of the cell that is given.", "The remaining notes are on the crystal's structure and ground state.", "The gap in r²SCAN+rVV10 is typically 20 to 30% too narrow, by our tests."], "caution": "Some of these results are doubtful; see the notes after them.", "values": {"electron_frohlich_coupling": 2.74, "electron_polaron_binding_meV": 201, "electron_polaron_mass_m_e": 0.92, "hole_frohlich_coupling": 17.1, "hole_polaron_binding_meV": null, "hole_polaron_mass_m_e": null, "mean_longitudinal_polar_phonon_meV": 71}, "structure": {"cell": {"a": 5.416, "b": 6.71, "c": 8.483, "beta": 96.43}, "sites": [["Na", "2a", 0.0133, 0, 0.4461], ["H", "2a", 0.0884, 0.6398, 0.927], ["H", "2a", 0.1552, 0.5504, 0.2476], ["H", "2a", 0.4325, 0.0427, 0.868], ["H", "2a", 0.4556, 0.516, 0.7761], ["P", "2a", 0.1235, 0.251, 0.8803], ["S", "2a", 0.4588, 0.2676, 0.3613], ["O", "2a", 0.0105, 0.6374, 0.2664], ["O", "2a", 0.0466, 0.7643, 0.9853], ["O", "2a", 0.1799, 0.4596, 0.8286], ["O", "2a", 0.2862, 0.2766, 0.4802], ["O", "2a", 0.2798, 0.7684, 0.5791], ["O", "2a", 0.3622, 0.1361, 0.9429], ["O", "2a", 0.3999, 0.0609, 0.2801], ["O", "2a", 0.3999, 0.4234, 0.2396]], "relaxed_in": "r²SCAN+rVV10", "starting_structure": "a calculated one from the Materials Project"}, "ground_state": {"method": "r²SCAN+rVV10", "program": "dft", "energy_above_hull_meV_per_atom": 0, "magnetic_order": "none"}, "notes_on_the_results": {"notes": ["ε∞ is 2.28 and ε₀ is 5.03, and 1/ε∞ − 1/ε₀, as a mean over directions, is 0.239. The longitudinal polar modes that screen most lie between 19 and 369 meV. One mean stands for them only roughly.", "Electrons, at Γ: the conductivity mass is 0.53, and α uses ⟨√m⟩² = 0.53. Summed over the polar modes, α is 2.74, and with a mean phonon of 71 meV the length √(ħ/2mω) is 10.1 Å. The polaron is bound by 201 meV, and its mass is 0.92.", "Holes, at the zone-boundary point k = (0, 0, 0.5): the conductivity mass is 14, and α uses ⟨√m⟩² = 20. Summed over the polar modes, α is 17.06, and with a mean phonon of 69 meV the length √(ħ/2mω) is 1.7 Å. The polaron is bound by 2320 meV, and its mass is 36000. With the band's anisotropy, the coupling is taken to add to the polaron's mass as α = 19.63 would in a round band. By direction and band, the masses run from about 8.3 to 130 or more, so one mass stands for them only roughly. The polaron's binding and mass count as no value, since so strongly coupled a carrier may well trap itself and hop, which a large polaron's model doesn't describe."]}, "run_times": {"this_property": ["r²SCAN+rVV10 finite-difference Γ-point phonons with their ground state (30 atoms, 36 k-points): 6.4 min on 16 vCPUs (AMD EPYC).", "r²SCAN DFPT permittivity and Born charges with their ground state (30 atoms, 36 k-points, further k-points of its own for the field's response): 15 s on 16 vCPUs (AMD EPYC).", "r²SCAN+rVV10 single point with band energies, 2 runs (30 atoms, 36 k-points, bands at 105 k-points): 21 to 27 s each on 16 vCPUs (AMD EPYC).", "Together these used 2.0 vCPU-hours."]}}